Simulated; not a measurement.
{"formula": "CdRuTeO6", "space_group": "P-31c", "property": "refractive index and optical absorption", "method": {"name": "r²SCAN by independent particles, moved to HSE06's gap, without excitons, local fields, phonons or spin–orbit coupling", "program": "dft", "known_error": "We have no test on magnets, and in our tests on 54 other crystals with direct gaps over 1.2 eV, it missed the refractive index measured below the gap by 3% on average."}, "notes": ["Spin–orbit coupling, which is left out, may change the gap and this spectrum.", "The onsets share the error of HSE06's gap. In our one test on a magnet of a 4d or 5d metal HSE06's gap was about 2 eV wider than the measured one, and in 44 magnetic insulators of 3d metals it missed by 0.7 eV on average.", "Coordinates of k are in the reciprocal axes of the conventional cell.", "The remaining notes are on the crystal's structure and ground state.", "The magnetic orders were compared without spin–orbit coupling, which is strong on Ru, and can change which is lowest.", "r²SCAN can choose the wrong magnetic order, or give one to a crystal that really has none."], "caution": "Some of these results are doubtful; see the notes after them.", "structure": {"cell": {"a": 5.208, "c": 9.578}, "sites": [["Cd", "2b", 0, 0, 0], ["Ru", "2c", "1/3", "2/3", 0.25], ["Te", "2d", "2/3", "1/3", 0.25], ["O", "12i", 0.0054, 0.3674, 0.6394]], "relaxed_in": "r²SCAN", "starting_structure": "a calculated one from the Alexandria database"}, "values": {"refractive_index_at_long_wavelengths": 2.53, "electronic_permittivity": 6.55, "refractive_index_at_589_nm": 3.53, "refractive_index_at_589_nm_by_polarisation": {"across c": 4.1, "along c": 2.14}, "birefringence_at_long_wavelengths": 0.991, "birefringence_at_589_nm": 2.641, "abbe_number": null, "onset_of_direct_absorption_at_1_per_μm_eV": 1.88, "onset_above_band_gap_eV": 0.05, "onset_of_direct_absorption_at_10_per_μm_eV": 1.88, "direct_absorption_at_589_nm_per_μm": 37, "efficiency_of_an_ideal_solar_cell_0.5_μm_thick_by_direct_absorption_percent": 24.2}, "ground_state": {"method": "r²SCAN", "program": "dft", "energy_above_hull_meV_per_atom": 14, "magnetic_order": "antiferromagnetic"}, "notes_on_the_results": {"notes": ["Every transition is moved up by 1.51 eV, which makes the least direct gap 1.88 eV, as in HSE06. The band gap in HSE06 is 1.82 eV, and without phonons nothing is absorbed between the two.", "The transition across r²SCAN's least direct gap, at a point near k = (0.26, 0.02, 0.46), is weak: its Kane energy 2|p|²/m is 0.22 eV, as a mean over polarisations (0.33 across c and 0.00 along c). No transition at that point up to 3.0 eV higher has a mean Kane energy of 1 eV. But absorption is strong just above that gap, so the transition across the least direct gap doesn't describe the edge.", "Some polarisation reaches 1 per μm at 1.88 eV, and at 2.72 eV all of them do, a spread of 0.84 eV. By axis, it is first reached at 1.88 eV across c and 2.72 eV along c.", "Up to 9 eV, the mean ε₂, smoothed by 0.1 eV, has peaks of 12 at 2.1 eV, 3.4 at 4.9 eV and 5.4 at 8.0 eV.", "Light of 589 nm lies above the direct gap, so the index there is the real part of a complex one, which we haven't tested and which can change fast with the wavelength. The mean index doesn't rise from 656 nm to 486, where it is 3.98 and 1.43, so it has no Abbe number.", "The mean indices, the absorption, its onsets and the efficiency are from n and k averaged over the three principal polarisations, whose permittivities are the eigenvalues of the complex tensor. The electronic permittivity is the mean of those eigenvalues in the static limit, and so needn't be the mean index squared. At 589 nm the three polarisations have indices of 2.14, 3.67 and 4.78, and coefficients 4πk/λ of 0.07, 18 and 93 per μm. The calculated state has less symmetry than the space group, so the principal polarisations aren't those that the space group singles out, and this spectrum is that of one domain. A figure across c is from ε averaged over that plane. The onsets that are given for single polarisations are for linear ones, which needn't be these. Where the polarisations differ much, a real film or powder can be far from their mean, depending on its grains' size and orientation.", "Sunlight (AM1.5G) offers 19.1 mA/cm² above the band gap of 1.82 eV, of which a film 500 nm thick on a mirror, with no reflection at its front, absorbs 17.3 by direct transitions. With only the radiative loss of a perfect absorber with that gap, a film's efficiency would be 24.2%. That is as uncertain as the absorption near the edge.", "The shift exceeds the gap that it corrects, so the strength of the absorption near the edge is uncertain. Where that absorption is strong, the index is uncertain too, even at long wavelengths. In a magnet one shift for all transitions is crude, and those within an ion's own shell, which colour many such crystals, are missing. Its magnetic order, with its orbitals, has less symmetry than the given structure, and so adds to any difference between polarisations. Domains, or warmth, would average that part out. If p, d or f levels of Te form a band edge, spin–orbit coupling mixes them, which can brighten a weak or forbidden transition, though not one that parity forbids, and can shrink the spread between polarisations.", "The order of its spins splits polarisations that the given structure makes alike, so the spread of the onsets is unsure, and the birefringence may owe something to that order.", "HSE06 can hold up moments and open a false gap in a compound of a 4d or 5d metal that is really a metal, as many ruthenates and molybdates are.", "The remaining notes are on the crystal's structure and ground state.", "A distortion to a lower symmetry strains the crystal by up to 1.1% and shifts atoms by up to 0.04 Å, which is averaged out in the structure that is given.", "Without a U, the gap in r²SCAN of a compound with moments on an open d shell can be several times too narrow."]}, "run_times": {"this_property": ["HSE06 single point with band energies (18 atoms, 32 k-points, bands at 5 k-points, spin-polarised): 2.6 min on 16 vCPUs (Intel Xeon).", "r²SCAN single point with independent-particle optics (18 atoms, 160 k-points, 40-point k-mesh for the optics, 149 bands, k·p interpolation between the k-points, spin-polarised): 93 s on 16 vCPUs (Intel Xeon).", "r²SCAN single point with independent-particle optics (18 atoms, 160 k-points, 1 k-point for the optics, 31 empty bands, spin-polarised): 51 s on 16 vCPUs (Intel Xeon).", "Together these used 80 vCPU-minutes."]}}